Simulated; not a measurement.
{"formula": "Sr2Pd3Si", "space_group": "R-3m", "property": "Bader charges", "method": {"name": "r²SCAN, with Bader's analysis of the density", "program": "our DFT code", "known_error": "In our tests on over 100 crystals, our DFT code's and VASP's mean charges of an element differed by 0.01 e in the median, and by about 0.3 e at most, in perchlorates, where our DFT code's match a calculation with all the electrons."}, "notes": ["A Bader charge is not an oxidation state: in a salt it's usually smaller, and in an alloy it also counts how the atoms share the space.", "Our own script averages the atoms' charges, and gives any maximum of the density on a bond between two like atoms of a non-metal or metalloid to those atoms.", "Electrons between the atoms, as in an electride, count as an atom's unless the density has a maximum there."], "structure": {"cell": {"a": 5.755, "c": 12.459}, "sites": [["Sr", "6c", 0, 0, 0.3724], ["Pd", "9d", 0.5, 0, 0.5], ["Si", "3a", 0, 0, 0]], "relaxed_in": "r²SCAN", "starting_structure": "a calculated one from the Alexandria database"}, "values": {"mean_charges_e": {"Sr": 1.3, "Pd": -0.77, "Si": -0.31}, "mean_basin_volumes_Å3": {"Sr": 17.4, "Pd": 21.7, "Si": 19.3}}, "ground_state": {"method": "r²SCAN", "program": "our DFT code", "energy_above_hull_meV_per_atom": 57, "magnetic_order": "none"}, "run_times": {"this_property": ["Our DFT code, r²SCAN single point with Bader charges (6 atoms, 784 k-points): 16 s on 4 vCPUs (AMD EPYC)."]}}